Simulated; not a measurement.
{"material": "monolayer WSe₂ on Cu(110)", "family": "contacts to monolayer semiconductors", "design": {"channel": "WSe2", "contact": "Cu", "face": "(110)"}, "system": "monolayer WSe₂ on Cu(110)", "channel": "WSe₂", "contact": "Cu", "contact_structure": "fcc", "contact_face": "(110)", "method": "One unstrained sheet on a slab of the contact, relaxed in r²SCAN+rVV10 by our DFT code, with 0.1 eV of Gaussian smearing, from a structure that the learned potential PET-MAD had chosen and relaxed. The Fermi level and the electrostatic potential are from r²SCAN+rVV10 single points in our DFT code. The work of separation is from r²SCAN+rVV10 single points on the whole and its two parts, in our DFT code. The free sheet's HSE06 band edges, from our DFT code, with corrections for spin–orbit coupling and the k-mesh from r²SCAN+rVV10 in VASP 6.6.1 (our patched build), are placed by the electrostatic potential at the sheet's innermost atoms. The values are the cells' weighted mean. The sheet can shift the work function even of this contact's underside, so that is taken from a single point on each bare slab, with the contact's atoms left in place, in r²SCAN+rVV10 in our DFT code. The change in the vacuum level is counted from that bare underside too, so it includes any change that the sheet makes by moving the contact's top atoms.", "check_against_measurements": {"summary": "Against published spectra of 18 monolayers on clean conductors (such as those of Bruix et al.), hole barriers were 0.20 eV off (root mean square, and 0.64 at worst), and the change from one channel to another 0.13 eV off, while three monolayer transistors' electron barriers (Xing et al. and Liu et al.) were 0.16 to 0.63 eV under the calculated ones. The change from one contact to another is much less sure: in those spectra it was 0.23 eV off, no better than predicting no change (0.20), and in devices, mostly of thicker flakes that were calculated as one sheet, it was 0.34 eV off against 0.42, a gain that rests on one laboratory's series, with only 5 of 14 large calculated changes measured at half their size or more. One more measured contact gave no result, as its relaxation didn't settle. A later comparison, with one spectrum each of MoSSe, WSSe, PtTe₂, phosphorene, arsenene and PbI₂ (such as that of Sakano et al.), was worse: their hole barriers were 0.38 eV off (0.73 for phosphorene), and a change of channel 0.41 eV, against 0.73 for predicting none. Beyond those, only the dichalcogenides of Mo and W, PtSe₂, InSe and GaSe were compared. The other properties, the metallic compounds and most of the other contacts weren't.", "properties": {"electron barrier": {"bar": "missed, with an error of 0.23 eV in a change of contact in spectra, against 0.20 for predicting no change, though it met the bar in devices and, over all the spectra, for a change of channel", "least_change_taken_as_resolved": "0.45 eV"}, "hole barrier": {"bar": "missed, with an error of 0.23 eV in a change of contact in spectra, against 0.20 for predicting no change, though it met the bar in devices and, over all the spectra, for a change of channel", "least_change_taken_as_resolved": "0.45 eV"}}, "failed": {"a barrier's change between two contacts, against spectra": "an error in a change of 0.23 eV, against a bar of 0.40 and 0.20 for predicting no change, though it beat that against devices"}}, "limits": "This is an ideal, clean and static contact to an undoped sheet, unlike a metal that is evaporated straight onto one. The free sheet's edges are moved rigidly, which leaves out the contact's screening of the gap and the mixing of their states. Barriers read from transistors can be far lower. Only pure Fe, Co and Ni have spin, and no charge density wave is looked for, though a contact's free top layer can relax into one. A thin slab's work function and the change in its vacuum level swing with its thickness, and the sheet can settle differently on each slab. Here the two slabs' changes are 0.27 eV apart (6.0% of the work function).", "caution": "Some of these results are doubtful; see the notes after them.", "definitions": "The electron barrier is the sheet's conduction edge less the Fermi level, and the hole barrier the Fermi level less its valence edge. The spacing is between the two facing planes of atoms. The work of separation parts the two without letting either relax.", "free_sheet": {"structure": "2H", "lattice_A": [3.299, 3.299], "ionisation_energy_eV": 5.229, "electron_affinity_eV": 3.48}, "values": {"electron_barrier_eV": 0.644, "hole_barrier_eV": 1.105, "work_function_of_slab_underside_eV": 4.492, "vacuum_level_change_on_adding_sheet_eV": -0.348, "rigid_work_of_separation_J_per_m2": 0.86, "spacing_between_outer_planes_A": 2.36}, "cells": [{"contact_thickness": "7 planes", "contact_strains": [0.0026, -0.0265], "area_A2": 122.51, "weight": 0.5, "values": {"electron_barrier_eV": 0.692, "hole_barrier_eV": 1.057, "work_function_of_slab_underside_eV": 4.408, "vacuum_level_change_on_adding_sheet_eV": -0.214, "rigid_work_of_separation_J_per_m2": 0.875, "spacing_between_outer_planes_A": 2.376}, "largest_force_eV_per_A": 0.006, "structure_from_learned_potential": {"cell_A": [[-1.649, 8.57, 0.0], [-13.195, -5.714, 0.0], [0.0, 0.0, 27.204]], "symbols": ["W", "Se", "Se", "W", "Se", "Se", "W", "Se", "Se", "W", "Se", "Se", "W", "Se", "Se", "W", "Se", "Se", "W", "Se", "Se", "W", "Se", "Se", "W", "Se", "Se", "W", "Se", "Se", "W", "Se", "Se", "W", "Se", "Se", "W", "Se", "Se", "Cu", "Cu", "Cu", "Cu", "Cu", "Cu", "Cu", "Cu", "Cu", "Cu", "Cu", "Cu", "Cu", "Cu", "Cu", "Cu", "Cu", "Cu", "Cu", "Cu", "Cu", "Cu", "Cu", "Cu", "Cu", "Cu", "Cu", "Cu", "Cu", "Cu", "Cu", "Cu", "Cu", "Cu", "Cu", "Cu", "Cu", "Cu", "Cu", "Cu", "Cu", "Cu", "Cu", "Cu", "Cu", "Cu", "Cu", "Cu", "Cu", "Cu", "Cu", "Cu", "Cu", "Cu", "Cu", "Cu", "Cu", "Cu", "Cu", "Cu", "Cu", "Cu", "Cu", "Cu", "Cu", "Cu", "Cu", "Cu", "Cu", "Cu", "Cu", "Cu", "Cu", "Cu", "Cu", "Cu", "Cu", "Cu", "Cu", "Cu", "Cu", "Cu", "Cu", "Cu", "Cu", "Cu", "Cu", "Cu", "Cu", "Cu", "Cu", "Cu", "Cu", "Cu", "Cu", "Cu", "Cu", "Cu"], "positions_A": [[-14.738, 2.587, 18.53], [-14.748, 4.491, 20.196], [-14.724, 4.479, 16.859], [-16.382, 5.436, 18.5], [-16.389, 7.339, 20.179], [-16.371, 7.344, 16.853], [-11.438, 2.594, 18.529], [-11.432, 4.5, 20.203], [-11.438, 4.509, 16.875], [-13.09, 5.442, 18.536], [-13.091, 7.347, 20.204], [-13.088, 7.333, 16.868], [-14.731, 8.295, 18.521], [-14.735, 10.201, 20.198], [-14.726, 10.206, 16.876], [-9.797, 5.467, 18.523], [-9.781, 7.368, 20.195], [-9.797, 7.384, 16.862], [-11.445, 8.303, 18.531], [-11.439, 10.211, 20.198], [-11.458, 10.195, 16.868], [-6.499, 5.449, 18.496], [-6.495, 7.357, 20.162], [-6.51, 7.346, 16.832], [-8.148, 8.33, 18.509], [-8.136, 10.226, 20.181], [-8.146, 10.247, 16.847], [-9.799, 11.164, 18.516], [-9.791, 13.074, 20.18], [-9.82, 13.059, 16.856], [-3.192, 5.453, 18.515], [-3.206, 7.352, 20.183], [-3.178, 7.352, 16.848], [-4.844, 8.299, 18.489], [-4.845, 10.203, 20.162], [-4.836, 10.2, 16.825], [-6.494, 11.178, 18.503], [-6.497, 13.074, 20.175], [-6.485, 13.089, 16.841], [-0.03, 0.048, 14.511], [-0.855, 4.311, 14.488], [-2.26, 1.045, 14.485], [-3.081, 5.316, 14.489], [-4.468, 2.021, 14.482], [-5.859, -1.246, 14.491], [-5.3, 6.312, 14.486], [-6.701, 3.003, 14.498], [-8.12, -0.258, 14.504], [-9.55, -3.487, 14.497], [-8.922, 4.077, 14.499], [-10.354, 0.844, 14.51], [-11.794, -2.397, 14.514], [-12.632, 1.846, 14.492], [-11.38, -4.579, 13.282], [-12.195, -0.287, 13.277], [-0.416, 2.166, 13.279], [-1.25, 6.447, 13.277], [-2.659, 3.175, 13.266], [-4.061, -0.11, 13.263], [-3.478, 7.46, 13.278], [-4.894, 4.173, 13.275], [-6.303, 0.893, 13.273], [-7.712, -2.363, 13.272], [-7.12, 5.184, 13.273], [-8.536, 1.924, 13.277], [-9.958, -1.327, 13.28], [-10.778, 2.961, 13.276], [-9.543, -3.469, 12.013], [-10.368, 0.816, 12.013], [-11.781, -2.449, 12.013], [-12.606, 1.836, 12.013], [-14.02, -1.428, 12.013], [-2.238, 1.02, 12.013], [-14.844, 2.857, 12.013], [-3.063, 5.306, 12.013], [-4.477, 2.041, 12.013], [-5.891, -1.224, 12.013], [-5.302, 6.326, 12.013], [-6.715, 3.061, 12.013], [-8.129, -0.204, 12.013], [-8.954, 4.081, 12.013], [-7.717, -2.347, 10.725], [-8.542, 1.939, 10.725], [-9.955, -1.326, 10.725], [-10.78, 2.959, 10.725], [-12.194, -0.306, 10.725], [-13.607, -3.571, 10.725], [-11.369, -4.591, 10.725], [-14.432, 0.714, 10.725], [-2.651, 3.163, 10.725], [-4.065, -0.102, 10.725], [-3.476, 7.448, 10.725], [-4.889, 4.183, 10.725], [-6.303, 0.918, 10.725], [-7.128, 5.204, 10.725], [-5.891, -1.224, 9.478], [-6.715, 3.061, 9.478], [-8.129, -0.204, 9.478], [-8.954, 4.081, 9.478], [-10.368, 0.816, 9.478], [-11.781, -2.449, 9.478], [-9.543, -3.469, 9.478], [-12.606, 1.836, 9.478], [-0.825, 4.285, 9.478], [-2.238, 1.02, 9.478], [-1.649, 8.57, 9.478], [-3.063, 5.306, 9.478], [-4.477, 2.041, 9.478], [-5.302, 6.326, 9.478], [-4.065, -0.102, 8.157], [-4.889, 4.183, 8.157], [-6.303, 0.918, 8.157], [-7.128, 5.204, 8.157], [-8.542, 1.939, 8.157], [-9.955, -1.326, 8.157], [-7.717, -2.347, 8.157], [-10.78, 2.959, 8.157], [-12.194, -0.306, 8.157], [-13.607, -3.571, 8.157], [-11.369, -4.591, 8.157], [-14.432, 0.714, 8.157], [-2.651, 3.163, 8.157], [-3.476, 7.448, 8.157], [-2.238, 1.02, 7.0], [-3.063, 5.306, 7.0], [-4.477, 2.041, 7.0], [-5.302, 6.326, 7.0], [-6.715, 3.061, 7.0], [-8.129, -0.204, 7.0], [-5.891, -1.224, 7.0], [-8.954, 4.081, 7.0], [-10.368, 0.816, 7.0], [-11.781, -2.449, 7.0], [-9.543, -3.469, 7.0], [-12.606, 1.836, 7.0], [-0.825, 4.285, 7.0], [0.0, 0.0, 7.0]]}, "structure_after_dft": {"cell_A": [[-1.649, 8.57, 0.0], [-13.195, -5.714, 0.0], [0.0, 0.0, 27.204]], "symbols": ["W", "Se", "Se", "W", "Se", "Se", "W", "Se", "Se", "W", "Se", "Se", "W", "Se", "Se", "W", "Se", "Se", "W", "Se", "Se", "W", "Se", "Se", "W", "Se", "Se", "W", "Se", "Se", "W", "Se", "Se", "W", "Se", "Se", "W", "Se", "Se", "Cu", "Cu", "Cu", "Cu", "Cu", "Cu", "Cu", "Cu", "Cu", "Cu", "Cu", "Cu", "Cu", "Cu", "Cu", "Cu", "Cu", "Cu", "Cu", "Cu", "Cu", "Cu", "Cu", "Cu", "Cu", "Cu", "Cu", "Cu", "Cu", "Cu", "Cu", "Cu", "Cu", "Cu", "Cu", "Cu", "Cu", "Cu", "Cu", "Cu", "Cu", "Cu", "Cu", "Cu", "Cu", "Cu", "Cu", "Cu", "Cu", "Cu", "Cu", "Cu", "Cu", "Cu", "Cu", "Cu", "Cu", "Cu", "Cu", "Cu", "Cu", "Cu", "Cu", "Cu", "Cu", "Cu", "Cu", "Cu", "Cu", "Cu", "Cu", "Cu", "Cu", "Cu", "Cu", "Cu", "Cu", "Cu", "Cu", "Cu", "Cu", "Cu", "Cu", "Cu", "Cu", "Cu", "Cu", "Cu", "Cu", "Cu", "Cu", "Cu", "Cu", "Cu", "Cu", "Cu", "Cu", "Cu"], "positions_A": [[-14.749, 2.589, 18.563], [-14.757, 4.486, 20.233], [-14.732, 4.476, 16.873], [-16.381, 5.432, 18.54], [-16.398, 7.342, 20.203], [-16.367, 7.346, 16.87], [-11.434, 2.599, 18.571], [-11.436, 4.506, 20.236], [-11.439, 4.52, 16.9], [-13.102, 5.441, 18.577], [-13.1, 7.344, 20.243], [-13.098, 7.325, 16.883], [-14.727, 8.296, 18.561], [-14.742, 10.207, 20.225], [-14.722, 10.214, 16.898], [-9.794, 5.473, 18.566], [-9.782, 7.375, 20.23], [-9.804, 7.393, 16.881], [-11.455, 8.298, 18.575], [-11.445, 10.208, 20.235], [-11.472, 10.188, 16.884], [-6.505, 5.44, 18.536], [-6.499, 7.353, 20.192], [-6.519, 7.343, 16.844], [-8.149, 8.335, 18.549], [-8.138, 10.23, 20.216], [-8.158, 10.251, 16.857], [-9.807, 11.155, 18.557], [-9.794, 13.07, 20.214], [-9.834, 13.055, 16.871], [-3.202, 5.454, 18.545], [-3.212, 7.349, 20.215], [-3.187, 7.351, 16.861], [-4.847, 8.292, 18.527], [-4.853, 10.202, 20.188], [-4.838, 10.198, 16.837], [-6.501, 11.181, 18.538], [-6.501, 13.074, 20.208], [-6.498, 13.087, 16.852], [-0.022, 0.047, 14.489], [-0.855, 4.308, 14.494], [-2.25, 1.043, 14.488], [-3.08, 5.31, 14.47], [-4.464, 2.014, 14.478], [-5.853, -1.249, 14.489], [-5.289, 6.317, 14.478], [-6.693, 3.01, 14.493], [-8.116, -0.257, 14.507], [-9.55, -3.495, 14.507], [-8.914, 4.08, 14.501], [-10.348, 0.851, 14.512], [-11.787, -2.388, 14.511], [-12.634, 1.84, 14.501], [-11.375, -4.578, 13.282], [-12.192, -0.285, 13.28], [-0.411, 2.17, 13.285], [-1.248, 6.443, 13.272], [-2.657, 3.17, 13.258], [-4.058, -0.107, 13.255], [-3.476, 7.461, 13.288], [-4.892, 4.167, 13.286], [-6.3, 0.89, 13.28], [-7.71, -2.365, 13.278], [-7.115, 5.187, 13.266], [-8.531, 1.925, 13.276], [-9.953, -1.326, 13.283], [-10.775, 2.961, 13.278], [-9.543, -3.469, 12.002], [-10.368, 0.816, 12.002], [-11.781, -2.449, 12.002], [-12.606, 1.836, 12.002], [-14.02, -1.428, 12.002], [-2.238, 1.02, 12.002], [-14.844, 2.857, 12.002], [-3.063, 5.306, 12.002], [-4.477, 2.041, 12.002], [-5.891, -1.224, 12.002], [-5.302, 6.326, 12.002], [-6.715, 3.061, 12.002], [-8.129, -0.204, 12.002], [-8.954, 4.081, 12.002], [-7.717, -2.347, 10.719], [-8.542, 1.939, 10.719], [-9.955, -1.326, 10.719], [-10.78, 2.959, 10.719], [-12.194, -0.306, 10.719], [-13.607, -3.571, 10.719], [-11.369, -4.591, 10.719], [-14.432, 0.714, 10.719], [-2.651, 3.163, 10.719], [-4.065, -0.102, 10.719], [-3.476, 7.448, 10.719], [-4.889, 4.183, 10.719], [-6.303, 0.918, 10.719], [-7.128, 5.204, 10.719], [-5.891, -1.224, 9.473], [-6.715, 3.061, 9.473], [-8.129, -0.204, 9.473], [-8.954, 4.081, 9.473], [-10.368, 0.816, 9.473], [-11.781, -2.449, 9.473], [-9.543, -3.469, 9.473], [-12.606, 1.836, 9.473], [-0.825, 4.285, 9.473], [-2.238, 1.02, 9.473], [-1.649, 8.57, 9.473], [-3.063, 5.306, 9.473], [-4.477, 2.041, 9.473], [-5.302, 6.326, 9.473], [-4.065, -0.102, 8.147], [-4.889, 4.183, 8.147], [-6.303, 0.918, 8.147], [-7.128, 5.204, 8.147], [-8.542, 1.939, 8.147], [-9.955, -1.326, 8.147], [-7.717, -2.347, 8.147], [-10.78, 2.959, 8.147], [-12.194, -0.306, 8.147], [-13.607, -3.571, 8.147], [-11.369, -4.591, 8.147], [-14.432, 0.714, 8.147], [-2.651, 3.163, 8.147], [-3.476, 7.448, 8.147], [-2.238, 1.02, 6.988], [-3.063, 5.306, 6.988], [-4.477, 2.041, 6.988], [-5.302, 6.326, 6.988], [-6.715, 3.061, 6.988], [-8.129, -0.204, 6.988], [-5.891, -1.224, 6.988], [-8.954, 4.081, 6.988], [-10.368, 0.816, 6.988], [-11.781, -2.449, 6.988], [-9.543, -3.469, 6.988], [-12.606, 1.836, 6.988], [-0.825, 4.285, 6.988], [0.0, 0.0, 6.988]]}}, {"contact_thickness": "8 planes", "contact_strains": [0.0026, -0.0265], "area_A2": 122.51, "weight": 0.5, "values": {"electron_barrier_eV": 0.596, "hole_barrier_eV": 1.154, "work_function_of_slab_underside_eV": 4.577, "vacuum_level_change_on_adding_sheet_eV": -0.482, "rigid_work_of_separation_J_per_m2": 0.846, "spacing_between_outer_planes_A": 2.345}, "largest_force_eV_per_A": 0.009, "structure_from_learned_potential": {"cell_A": [[-1.649, 8.57, 0.0], [-13.195, -5.714, 0.0], [0.0, 0.0, 28.488]], "symbols": ["W", "Se", "Se", "W", "Se", "Se", "W", "Se", "Se", "W", "Se", "Se", "W", "Se", "Se", "W", "Se", "Se", "W", "Se", "Se", "W", "Se", "Se", "W", "Se", "Se", "W", "Se", "Se", "W", "Se", "Se", "W", "Se", "Se", "W", "Se", "Se", "Cu", "Cu", "Cu", "Cu", "Cu", "Cu", "Cu", "Cu", "Cu", "Cu", "Cu", "Cu", "Cu", "Cu", "Cu", "Cu", "Cu", "Cu", "Cu", "Cu", "Cu", "Cu", "Cu", "Cu", "Cu", "Cu", "Cu", "Cu", "Cu", "Cu", "Cu", "Cu", "Cu", "Cu", "Cu", "Cu", "Cu", "Cu", "Cu", "Cu", "Cu", "Cu", "Cu", "Cu", "Cu", "Cu", "Cu", "Cu", "Cu", "Cu", "Cu", "Cu", "Cu", "Cu", "Cu", "Cu", "Cu", "Cu", "Cu", "Cu", "Cu", "Cu", "Cu", "Cu", "Cu", "Cu", "Cu", "Cu", "Cu", "Cu", "Cu", "Cu", "Cu", "Cu", "Cu", "Cu", "Cu", "Cu", "Cu", "Cu", "Cu", "Cu", "Cu", "Cu", "Cu", "Cu", "Cu", "Cu", "Cu", "Cu", "Cu", "Cu", "Cu", "Cu", "Cu", "Cu", "Cu", "Cu", "Cu", "Cu", "Cu", "Cu", "Cu", "Cu", "Cu", "Cu", "Cu", "Cu", "Cu", "Cu", "Cu", "Cu"], "positions_A": [[-13.004, -3.241, 19.782], [-12.999, -1.333, 21.447], [-13.018, -1.345, 18.118], [-14.653, -0.362, 19.794], [-14.638, 1.536, 21.466], [-14.652, 1.557, 18.131], [-9.697, -3.235, 19.794], [-9.71, -1.336, 21.464], [-9.682, -1.333, 18.129], [-11.35, -0.39, 19.771], [-11.35, 1.514, 21.442], [-11.345, 1.51, 18.106], [-12.999, 2.49, 19.785], [-12.999, 4.385, 21.457], [-12.991, 4.402, 18.123], [-8.047, -0.387, 19.812], [-8.06, 1.516, 21.477], [-8.032, 1.506, 18.141], [-9.693, 2.461, 19.78], [-9.7, 4.364, 21.458], [-9.681, 4.367, 18.131], [-4.746, -0.386, 19.813], [-4.742, 1.521, 21.488], [-4.746, 1.529, 18.162], [-6.399, 2.466, 19.82], [-6.403, 4.371, 21.488], [-6.395, 4.357, 18.151], [-8.04, 5.318, 19.801], [-8.046, 7.224, 21.479], [-8.034, 7.229, 18.158], [-1.458, -0.384, 19.802], [-1.45, 1.526, 21.467], [-1.48, 1.51, 18.142], [-3.105, 2.487, 19.808], [-3.09, 4.39, 21.481], [-3.106, 4.404, 18.148], [-4.754, 5.326, 19.817], [-4.748, 7.233, 21.484], [-4.765, 7.217, 18.153], [0.014, -0.059, 15.782], [-0.791, 4.268, 15.774], [-2.208, 1.023, 15.784], [-3.056, 5.259, 15.785], [-4.488, 2.028, 15.777], [-5.918, -1.212, 15.772], [-5.292, 6.36, 15.794], [-6.734, 3.112, 15.797], [-8.16, -0.162, 15.789], [-9.557, -3.465, 15.768], [-8.984, 4.108, 15.769], [-10.386, 0.838, 15.767], [-11.777, -2.472, 15.771], [-12.593, 1.817, 15.764], [-11.374, -4.605, 14.553], [-12.188, -0.317, 14.544], [-0.405, 2.124, 14.553], [-1.236, 6.404, 14.552], [-2.646, 3.15, 14.553], [-4.063, -0.096, 14.556], [-3.472, 7.437, 14.557], [-4.894, 4.185, 14.561], [-6.315, 0.932, 14.561], [-7.729, -2.328, 14.555], [-7.129, 5.223, 14.557], [-8.545, 1.96, 14.558], [-9.959, -1.318, 14.558], [-10.786, 2.968, 14.544], [-9.543, -3.469, 13.29], [-10.368, 0.816, 13.29], [-11.781, -2.449, 13.29], [-12.606, 1.836, 13.29], [-14.02, -1.428, 13.29], [-2.238, 1.02, 13.29], [-14.844, 2.857, 13.29], [-3.063, 5.306, 13.29], [-4.477, 2.041, 13.29], [-5.891, -1.224, 13.29], [-5.302, 6.326, 13.29], [-6.715, 3.061, 13.29], [-8.129, -0.204, 13.29], [-8.954, 4.081, 13.29], [-7.717, -2.347, 12.006], [-8.542, 1.939, 12.006], [-9.955, -1.326, 12.006], [-10.78, 2.959, 12.006], [-12.194, -0.306, 12.006], [-13.607, -3.571, 12.006], [-11.369, -4.591, 12.006], [-14.432, 0.714, 12.006], [-2.651, 3.163, 12.006], [-4.065, -0.102, 12.006], [-3.476, 7.448, 12.006], [-4.889, 4.183, 12.006], [-6.303, 0.918, 12.006], [-7.128, 5.204, 12.006], [-5.891, -1.224, 10.741], [-6.715, 3.061, 10.741], [-8.129, -0.204, 10.741], [-8.954, 4.081, 10.741], [-10.368, 0.816, 10.741], [-11.781, -2.449, 10.741], [-9.543, -3.469, 10.741], [-12.606, 1.836, 10.741], [-0.825, 4.285, 10.741], [-2.238, 1.02, 10.741], [-1.649, 8.57, 10.741], [-3.063, 5.306, 10.741], [-4.477, 2.041, 10.741], [-5.302, 6.326, 10.741], [-4.065, -0.102, 9.476], [-4.889, 4.183, 9.476], [-6.303, 0.918, 9.476], [-7.128, 5.204, 9.476], [-8.542, 1.939, 9.476], [-9.955, -1.326, 9.476], [-7.717, -2.347, 9.476], [-10.78, 2.959, 9.476], [-12.194, -0.306, 9.476], [-13.607, -3.571, 9.476], [-11.369, -4.591, 9.476], [-14.432, 0.714, 9.476], [-2.651, 3.163, 9.476], [-3.476, 7.448, 9.476], [-2.238, 1.02, 8.164], [-3.063, 5.306, 8.164], [-4.477, 2.041, 8.164], [-5.302, 6.326, 8.164], [-6.715, 3.061, 8.164], [-8.129, -0.204, 8.164], [-5.891, -1.224, 8.164], [-8.954, 4.081, 8.164], [-10.368, 0.816, 8.164], [-11.781, -2.449, 8.164], [-9.543, -3.469, 8.164], [-12.606, 1.836, 8.164], [-0.825, 4.285, 8.164], [0.0, 0.0, 8.164], [-0.412, 2.143, 7.0], [-1.237, 6.428, 7.0], [-2.651, 3.163, 7.0], [-3.476, 7.448, 7.0], [-4.889, 4.183, 7.0], [-6.303, 0.918, 7.0], [-4.065, -0.102, 7.0], [-7.128, 5.204, 7.0], [-8.542, 1.939, 7.0], [-9.955, -1.326, 7.0], [-7.717, -2.347, 7.0], [-10.78, 2.959, 7.0], [-12.194, -0.306, 7.0], [-11.369, -4.591, 7.0]]}, "structure_after_dft": {"cell_A": [[-1.649, 8.57, 0.0], [-13.195, -5.714, 0.0], [0.0, 0.0, 28.488]], "symbols": ["W", "Se", "Se", "W", "Se", "Se", "W", "Se", "Se", "W", "Se", "Se", "W", "Se", "Se", "W", "Se", "Se", "W", "Se", "Se", "W", "Se", "Se", "W", "Se", "Se", "W", "Se", "Se", "W", "Se", "Se", "W", "Se", "Se", "W", "Se", "Se", "Cu", "Cu", "Cu", "Cu", "Cu", "Cu", "Cu", "Cu", "Cu", "Cu", "Cu", "Cu", "Cu", "Cu", "Cu", "Cu", "Cu", "Cu", "Cu", "Cu", "Cu", "Cu", "Cu", "Cu", "Cu", "Cu", "Cu", "Cu", "Cu", "Cu", "Cu", "Cu", "Cu", "Cu", "Cu", "Cu", "Cu", "Cu", "Cu", "Cu", "Cu", "Cu", "Cu", "Cu", "Cu", "Cu", "Cu", "Cu", "Cu", "Cu", "Cu", "Cu", "Cu", "Cu", "Cu", "Cu", "Cu", "Cu", "Cu", "Cu", "Cu", "Cu", "Cu", "Cu", "Cu", "Cu", "Cu", "Cu", "Cu", "Cu", "Cu", "Cu", "Cu", "Cu", "Cu", "Cu", "Cu", "Cu", "Cu", "Cu", "Cu", "Cu", "Cu", "Cu", "Cu", "Cu", "Cu", "Cu", "Cu", "Cu", "Cu", "Cu", "Cu", "Cu", "Cu", "Cu", "Cu", "Cu", "Cu", "Cu", "Cu", "Cu", "Cu", "Cu", "Cu", "Cu", "Cu", "Cu", "Cu", "Cu", "Cu", "Cu"], "positions_A": [[-13.013, -3.252, 19.769], [-13.004, -1.338, 21.425], [-13.036, -1.348, 18.08], [-14.658, -0.354, 19.786], [-14.643, 1.542, 21.452], [-14.668, 1.562, 18.092], [-9.711, -3.235, 19.771], [-9.718, -1.342, 21.444], [-9.693, -1.336, 18.087], [-11.354, -0.401, 19.755], [-11.361, 1.51, 21.415], [-11.35, 1.505, 18.064], [-13.01, 2.493, 19.769], [-13.005, 4.385, 21.438], [-13.008, 4.401, 18.08], [-8.061, -0.386, 19.792], [-8.071, 1.509, 21.464], [-8.039, 1.503, 18.101], [-9.693, 2.451, 19.766], [-9.713, 4.362, 21.43], [-9.677, 4.365, 18.098], [-4.744, -0.383, 19.807], [-4.75, 1.527, 21.471], [-4.748, 1.539, 18.14], [-6.414, 2.466, 19.812], [-6.414, 4.367, 21.48], [-6.404, 4.349, 18.115], [-8.037, 5.313, 19.791], [-8.058, 7.226, 21.455], [-8.029, 7.233, 18.132], [-1.47, -0.392, 19.795], [-1.455, 1.523, 21.453], [-1.5, 1.505, 18.108], [-3.105, 2.494, 19.804], [-3.094, 4.397, 21.468], [-3.116, 4.415, 18.122], [-4.768, 5.322, 19.814], [-4.756, 7.231, 21.476], [-4.781, 7.209, 18.12], [0.025, -0.06, 15.763], [-0.779, 4.26, 15.752], [-2.196, 1.022, 15.765], [-3.05, 5.253, 15.77], [-4.488, 2.021, 15.766], [-5.923, -1.212, 15.759], [-5.285, 6.368, 15.776], [-6.727, 3.125, 15.776], [-8.156, -0.16, 15.755], [-9.556, -3.47, 15.739], [-8.984, 4.109, 15.753], [-10.375, 0.837, 15.75], [-11.764, -2.47, 15.747], [-12.584, 1.808, 15.745], [-11.371, -4.611, 14.568], [-12.182, -0.316, 14.539], [-0.396, 2.122, 14.549], [-1.231, 6.399, 14.561], [-2.642, 3.147, 14.56], [-4.06, -0.095, 14.561], [-3.464, 7.434, 14.557], [-4.889, 4.186, 14.562], [-6.313, 0.935, 14.562], [-7.73, -2.33, 14.552], [-7.127, 5.23, 14.564], [-8.541, 1.966, 14.569], [-9.957, -1.318, 14.572], [-10.784, 2.965, 14.539], [-9.543, -3.469, 13.282], [-10.368, 0.816, 13.282], [-11.781, -2.449, 13.282], [-12.606, 1.836, 13.282], [-14.02, -1.428, 13.282], [-2.238, 1.02, 13.282], [-14.844, 2.857, 13.282], [-3.063, 5.306, 13.282], [-4.477, 2.041, 13.282], [-5.891, -1.224, 13.282], [-5.302, 6.326, 13.282], [-6.715, 3.061, 13.282], [-8.129, -0.204, 13.282], [-8.954, 4.081, 13.282], [-7.717, -2.347, 12.014], [-8.542, 1.939, 12.014], [-9.955, -1.326, 12.014], [-10.78, 2.959, 12.014], [-12.194, -0.306, 12.014], [-13.607, -3.571, 12.014], [-11.369, -4.591, 12.014], [-14.432, 0.714, 12.014], [-2.651, 3.163, 12.014], [-4.065, -0.102, 12.014], [-3.476, 7.448, 12.014], [-4.889, 4.183, 12.014], [-6.303, 0.918, 12.014], [-7.128, 5.204, 12.014], [-5.891, -1.224, 10.756], [-6.715, 3.061, 10.756], [-8.129, -0.204, 10.756], [-8.954, 4.081, 10.756], [-10.368, 0.816, 10.756], [-11.781, -2.449, 10.756], [-9.543, -3.469, 10.756], [-12.606, 1.836, 10.756], [-0.825, 4.285, 10.756], [-2.238, 1.02, 10.756], [-1.649, 8.57, 10.756], [-3.063, 5.306, 10.756], [-4.477, 2.041, 10.756], [-5.302, 6.326, 10.756], [-4.065, -0.102, 9.498], [-4.889, 4.183, 9.498], [-6.303, 0.918, 9.498], [-7.128, 5.204, 9.498], [-8.542, 1.939, 9.498], [-9.955, -1.326, 9.498], [-7.717, -2.347, 9.498], [-10.78, 2.959, 9.498], [-12.194, -0.306, 9.498], [-13.607, -3.571, 9.498], [-11.369, -4.591, 9.498], [-14.432, 0.714, 9.498], [-2.651, 3.163, 9.498], [-3.476, 7.448, 9.498], [-2.238, 1.02, 8.189], [-3.063, 5.306, 8.189], [-4.477, 2.041, 8.189], [-5.302, 6.326, 8.189], [-6.715, 3.061, 8.189], [-8.129, -0.204, 8.189], [-5.891, -1.224, 8.189], [-8.954, 4.081, 8.189], [-10.368, 0.816, 8.189], [-11.781, -2.449, 8.189], [-9.543, -3.469, 8.189], [-12.606, 1.836, 8.189], [-0.825, 4.285, 8.189], [0.0, 0.0, 8.189], [-0.412, 2.143, 7.037], [-1.237, 6.428, 7.037], [-2.651, 3.163, 7.037], [-3.476, 7.448, 7.037], [-4.889, 4.183, 7.037], [-6.303, 0.918, 7.037], [-4.065, -0.102, 7.037], [-7.128, 5.204, 7.037], [-8.542, 1.939, 7.037], [-9.955, -1.326, 7.037], [-7.717, -2.347, 7.037], [-10.78, 2.959, 7.037], [-12.194, -0.306, 7.037], [-11.369, -4.591, 7.037]]}}], "notes_on_the_results": {"notes": ["some of the sheet's atoms lie about a bond's length from the contact's, so mixed states may lie in its gap"]}, "run_times": ["starting structure from the learned potential PET-MAD, 2 runs (137 to 151 atoms): 118 to 129 s each on 16 vCPUs (AMD EPYC).", "r²SCAN+rVV10 relaxation in our DFT code, 2 runs (137 to 151 atoms): 606 to 760 s each on 60 vCPUs (AMD EPYC).", "r²SCAN+rVV10 single point in our DFT code, 2 runs (137 to 151 atoms): 346 to 374 s each on 60 vCPUs (AMD EPYC).", "r²SCAN+rVV10 single points on the whole and its two parts in our DFT code, 2 runs (137 to 151 atoms): 489 to 569 s each on 60 vCPUs (AMD EPYC).", "single point in r²SCAN+rVV10, in our DFT code, 2 runs (98 to 112 atoms): 156 to 363 s each on 16 vCPUs (AMD EPYC, Intel Xeon)."]}